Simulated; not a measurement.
{"formula": "SrO2", "space_group": "Pnma", "property": "Seebeck coefficient against doping and temperature", "of": {"carriers": "electrons"}, "method": {"name": "Boltzmann equation at a constant relaxation time, on HSE06's bands with spin–orbit coupling, as our own script fitted them to its levels and r²SCAN's", "program": "The DFT code and BoltzTraP2 26.3.1", "known_error": "In our only tests with gaps over 1 eV in r²SCAN, on three oxides and TiCoSb, whose gaps reach 2.2 eV, it fell short of all 14 measured coefficients, typically by a third. Our checks add no k-points between the lines that a note describes, so a value can occasionally be off by several times what they show, above all where many bands cross near an edge, as in a supercell."}, "notes": ["Each mass is that of one parabolic band with as many electrons and the same conductivity or Seebeck coefficient.", "While one sign of carrier conducts, the coefficient depends on how the relaxation time changes with energy, and not on its length. The second set of values has scattering in proportion to the density of states, which in doped crystals missed measurements by more, nearly always falling short, and sometimes had the wrong sign.", "The highest power factor is sought among the dopings of 10¹⁷ to 10²¹ per cm³ that give the coefficient the carriers' own sign, and leave the Fermi level within 0.5 eV of the gap.", "Doping only moves the Fermi level in the static crystal's bands, which is crude at 10²¹ per cm³. Phonon drag and polarons are left out, and whether the crystal can be so doped or so heated isn't calculated.", "The remaining notes are on the crystal's structure and ground state.", "The crystal's structure is within 0.1 Å of space group Immm.", "The gap in r²SCAN is typically 20 to 30% too narrow, by our tests."], "caution": "Some of these results are doubtful; see the notes after them.", "values": {"net_doping_per_cm3": [1e+18, 1e+19, 1e+20, 1e+21], "seebeck_coefficient_microvolt_per_K": {"300 K": [-555, -358, -174, -56], "600 K": [-652, -454, -262, -99], "900 K": [-705, -507, -311, -131]}, "seebeck_coefficient_with_scattering_by_density_of_states_microvolt_per_K": {"300 K": [-505, -308, -128, -41], "600 K": [-597, -399, -209, -77], "900 K": [-656, -458, -265, -107]}, "seebeck_coefficient_by_axis_microvolt_per_K": {"a": {"300 K": [-554, -357, -173, -55], "600 K": [-651, -453, -261, -98], "900 K": [-704, -506, -310, -129]}, "b": {"300 K": [-538, -340, -154, -16], "600 K": [-612, -413, -218, -45], "900 K": [-651, -453, -256, -73]}, "c": {"300 K": [-556, -360, -175, -58], "600 K": [-655, -458, -265, -101], "900 K": [-709, -511, -315, -133]}}, "conductivity_over_relaxation_time_1e18_per_ohm_m_s": {"300 K": [0.043, 0.43, 4.3, 40], "600 K": [0.042, 0.42, 4.1, 40], "900 K": [0.041, 0.4, 4.0, 39]}, "conductivity_over_relaxation_time_by_axis_1e18_per_ohm_m_s": {"a": {"300 K": [0.039, 0.39, 3.9, 36], "600 K": [0.038, 0.38, 3.8, 36], "900 K": [0.037, 0.37, 3.6, 35]}, "b": {"300 K": [0.0066, 0.065, 0.61, 3.0], "600 K": [0.0051, 0.051, 0.48, 2.7], "900 K": [0.004, 0.039, 0.38, 2.4]}, "c": {"300 K": [0.083, 0.83, 8.3, 81], "600 K": [0.082, 0.82, 8.2, 80], "900 K": [0.081, 0.81, 8.1, 79]}}, "fermi_level_above_the_conduction_band_bottom_eV": {"300 K": [-0.1, -0.04, 0.03, 0.2], "600 K": [-0.26, -0.14, -0.01, 0.19], "900 K": [-0.44, -0.26, -0.08, 0.18]}, "conductivity_mass_in_electron_masses": {"300 K": [0.66, 0.66, 0.66, 0.7], "600 K": [0.68, 0.68, 0.68, 0.71], "900 K": [0.7, 0.7, 0.7, 0.73]}, "seebeck_mass_in_electron_masses": {"300 K": [1.6, 1.6, 1.6, 1.9], "600 K": [1.7, 1.7, 1.7, 1.8], "900 K": [1.7, 1.7, 1.7, 1.7]}, "highest_power_factor_over_relaxation_time_1e10_W_per_m_K2_s": {"300 K": null, "600 K": 41, "900 K": 68}, "doping_at_that_power_factor_per_cm3": {"300 K": null, "600 K": 6e+20, "900 K": 7e+20}, "seebeck_coefficient_at_that_power_factor_microvolt_per_K": {"300 K": null, "600 K": -132, "900 K": -153}, "with_a_coefficient_of_at_least_100_microvolt_per_K": {"highest_power_factor_over_relaxation_time_1e10_W_per_m_K2_s": {"300 K": 14}, "doping_at_that_power_factor_per_cm3": {"300 K": 3e+20}, "seebeck_coefficient_at_that_power_factor_microvolt_per_K": {"300 K": -101}}, "gap_of_these_bands_eV": 4.25}, "structure": {"cell": {"a": 8.462, "b": 4.896, "c": 4.402}, "sites": [["Sr", "4c", 0.125, 0.25, 0.2427], ["O", "4c", 0.3705, 0.25, 0.574], ["O", "4c", 0.3798, 0.25, 0.9135]], "relaxed_in": "r²SCAN", "starting_structure": "a calculated one from the Materials Project"}, "ground_state": {"method": "r²SCAN", "program": "dft", "energy_above_hull_meV_per_atom": 23, "magnetic_order": "none"}, "notes_on_the_results": {"notes": ["The bands are r²SCAN's, corrected by a fit to HSE06's own levels at 68 k-points. Near the edges the fit misses a point that is left out of it by about 7 meV, on average.", "The bands have a gap of 4.25 eV, against a gap of 2.74 eV in r²SCAN with spin–orbit coupling.", "Within 0.3 eV of their bottom, the conduction bands have minima at the zone-boundary point k = (0, 0, 0.5) (one valley, shared by 2 bands). Here k is in the reciprocal axes of the conventional cell. Valleys with a barrier of under 15 meV between them count as one. Where two bands cross, the interpolation can make the crossing look like a valley.", "The sums count the calculated bands' states within 1.2 eV of the band edges, with BoltzTraP2's limit on the Fermi function's argument (fd._FD_XMAX) set to 60. For the second set, our script finds the mean squared velocity at each energy in bins of 0.005 meV, on up to eight randomly shifted k-meshes.", "BoltzTraP2 interpolated the bands from 1,082 k-points that symmetry leaves distinct, and misses further points near the edges by about 2 meV. The crystal's lattice planes lie up to 8.5 Å apart, so each k-point near a band edge was put on a line of 12 across the zone, at right angles to those planes. As a check, the sums were repeated with lines of half as many, and with a Fourier series that is smoother from one line to the next, each time with other random shifts. That changes the given tables of Seebeck coefficients and conductivities by 5% or less, with a coefficient's size taken as at least 86 μV/K and at most 500. Any that it changes by over 5%, or doesn't give, is null, as is an axis's coefficient wherever its conductivity is. So is any mass or power factor that rests on one, or itself changes by over 10%, or whose best doping isn't settled.", "The values without an axis are for grains of all orientations side by side. It can conduct under 5% as well along b as it does at best, so the coefficient there is of little use.", "The remaining notes are on the crystal's structure and ground state.", "The crystal's relaxation moved far from the starting structure.", "The crystal lies 23 meV per atom above another structure of this formula, one from OQMD in space group C2/c.", "Another structure of this formula, a measured one (COD 1010114) in space group I4/mmm, lies 13 meV per atom below the crystal."]}, "run_times": {"this_property": ["r²SCAN+SOC single point with band energies, 13 runs (12 atoms, 48 k-points): from 13 s (bands at 10 k-points) to 2.6 min (bands at 143 k-points) on 16 vCPUs, summing to 13 min.", "Gaussian-process model of a hybrid's correction to the bands, 4 runs: 2 to 3 s each on 4 vCPUs (AMD EPYC), summing to 9 s.", "HSE06+SOC single point with band energies, 3 runs (12 atoms, 24 k-points, light settings): from 2.4 min (bands at 18 k-points) to 2.9 min (bands at 22 k-points) on 16 vCPUs (AMD EPYC), summing to 7.9 min.", "BoltzTraP2, band interpolation and Boltzmann transport, 3 runs (12 atoms, 12 bands): from 22 s (815 irreducible k-points) to 26 s (1,082 irreducible k-points) on 4 vCPUs (AMD EPYC), summing to 71 s.", "BoltzTraP2, band interpolation and search for valleys (12 atoms, 12 bands, 373 irreducible k-points): 4 s on 4 vCPUs (AMD EPYC).", "Together these used 5.6 vCPU-hours."]}}